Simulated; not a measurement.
{"formula": "PrPmO2S", "space_group": "P3m1", "property": "effective masses", "method": {"name": "r²SCAN without spin–orbit coupling or phonons, as the bare bands' conductivity masses, averaged over each edge's carriers at 300 K", "program": "Our DFT code and BoltzTraP2 26.3.1", "known_error": "We have no test with 4f electrons in the core, and in our tests against HSE06 with spin–orbit coupling, r²SCAN's mean masses were 8% off for the electrons of 12 semiconductors and 13% off for the holes of nine, which were mostly too light."}, "notes": ["A carrier's mass is the harmonic mean over directions.", "The distance to the next band is the least at one k-point, among the states within 0.1 eV of the edge.", "Real 4f levels, which are left out, can lie within the gap, and then take the place of a band edge.", "The remaining notes are on the crystal's structure and ground state.", "Pr and Pm are calculated as trivalent, with their 4f electrons held in the core, so those moments and levels are left out. Their PAW files are pslibrary's, regenerated with an added f projector that was set by agreement with VASP.", "Pr's filled 4f level can really lie above the anions' bands, and narrow the gap greatly.", "The gap in r²SCAN is usually too narrow, unless a real 4f level lies inside it."], "values": {"electron_mass_mₑ": 0.67, "electron_masses_by_direction_mₑ": {"in the ab plane": 0.61, "along c": 0.84}, "electron_density_of_states_mass_mₑ": 1.0, "effective_density_of_conduction_states_at_300_K_per_cm3": 2.7e+19, "conduction_bottom_at": "K", "distance_to_the_next_conduction_band_eV": 2.07, "hole_mass_mₑ": 1.3, "hole_masses_by_direction_mₑ": {"in the ab plane": 1.0, "along c": 3.4}, "hole_density_of_states_mass_mₑ": 2.8, "effective_density_of_valence_states_at_300_K_per_cm3": 1.2e+20, "valence_top_at": "A", "distance_to_the_next_valence_band_eV": 0.0}, "structure": {"cell": {"a": 3.974, "c": 6.84}, "sites": [["Pr", "1a", 0, 0, 0], ["Pm", "1b", "1/3", "2/3", 0.4385], ["O", "1a", 0, 0, 0.3525], ["O", "1b", "1/3", "2/3", 0.0947], ["S", "1c", "2/3", "1/3", 0.7163]], "relaxed_in": "r²SCAN", "starting_structure": "a calculated one from the Open Quantum Materials Database"}, "ground_state": {"method": "r²SCAN", "program": "our DFT code", "energy_above_hull_meV_per_atom": 3, "magnetic_order_without_4f_moments": "none"}, "notes_on_the_results": {"notes": ["Two bands meet at the valence top, to within 5 meV."]}, "run_times": {"this_property": ["Our DFT code, r²SCAN single point with band energies, 6 runs (5 atoms, 144 k-points): from 4 s (bands at 8 k-points) to 8 s (bands at 76 k-points) on 4 vCPUs (AMD EPYC), summing to 37 s.", "BoltzTraP2, band interpolation and Boltzmann transport (5 atoms, 4 bands, 460 irreducible k-points): 38 s on 4 vCPUs (AMD EPYC).", "Together these used 5.0 vCPU-minutes."]}}